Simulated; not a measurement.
{"formula": "RbSc5S8", "space_group": "C2/m", "property": "band gap", "method": {"name": "HSE06, without phonons or spin–orbit coupling, but for the values that name the coupling", "program": "dft", "known_error": "In our tests on 150 semiconductors to which it gave 1 to 4 eV, HSE06 missed the measured gap by 0.3 eV on average, and was up to about 1 eV too narrow in ionic ones."}, "notes": ["HSE06's band edges were sought on its k-mesh, at points where the ground state's bands lie at or near their edges, and where its own levels pointed to a narrower gap. So a place that symmetry doesn't fix is usually taken from those bands, and is only rough.", "Coordinates of k are in the reciprocal axes of the conventional cell."], "structure": {"cell": {"a": 19.138, "b": 3.737, "c": 9.231, "beta": 104.64}, "sites": [["Rb", "2a", 0, 0, 0], ["Sc", "2d", 0, 0.5, 0.5], ["Sc", "4i", 0.1563, 0, 0.4604], ["Sc", "4i", 0.2043, 0, 0.8417], ["S", "4i", 0.078, 0, 0.6495], ["S", "4i", 0.2668, 0, 0.3487], ["S", "4i", 0.3309, 0, 0.0096], ["S", "4i", 0.4168, 0, 0.6824]], "relaxed_in": "r²SCAN", "starting_structure": "a calculated one from the Alexandria database"}, "values": {"band_gap_eV": 2.53, "gap_type": "indirect", "valence_top_at": "Γ", "conduction_bottom_at": "zone-boundary point k = (1, 0, 0)", "least_direct_gap_eV": 2.7, "least_direct_gap_at": "near k = (0.2, 0, 0.01)", "band_gap_with_spin_orbit_eV": 2.51}, "ground_state": {"method": "r²SCAN", "program": "dft", "energy_above_hull_meV_per_atom": 3, "band_gap_eV": 1.89, "magnetic_order": "none"}, "notes_on_the_results": {"notes": ["The gap with spin–orbit coupling is HSE06's, less the 0.02 eV that the coupling takes from the gap in r²SCAN on this structure."]}, "run_times": {"this_property": ["HSE06 single point with band energies (14 atoms, 36 k-points, bands at 4 k-points): 24 s on 16 vCPUs (AMD EPYC).", "r²SCAN+SOC single point with band energies (14 atoms, 36 k-points, with a search for the band edges over many further k-points): 10 s on 16 vCPUs (AMD EPYC).", "Together these used 9.1 vCPU-minutes.", "Of these, the runs added for a study of the band edges with spin–orbit coupling (methods run: r²SCAN+SOC) used 2.7 vCPU-minutes.", "A calculation may also rest on runs that weren't added for it."]}}